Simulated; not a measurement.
{"formula": "TiICl2", "space_group": "Amm2", "property": "effective masses", "method": {"name": "r²SCAN+U+rVV10 without spin–orbit coupling or phonons, as the bare bands' conductivity masses, averaged over each edge's carriers at 300 K", "program": "The DFT code and BoltzTraP2 26.3.1"}, "notes": ["A carrier's mass is the harmonic mean over directions.", "The distance to the next band is the least at one k-point, among the states within 0.1 eV of the edge.", "Spin–orbit coupling on its heavy atoms can change the masses markedly.", "The moments are held in their order, which a real crystal may have lost at 300 K. Another order, even of nearly the same energy, can halve or double a heavy mass.", "These masses can depend strongly on the U, and with the same U two codes differed by a quarter in one of our tests. Real carriers in such a crystal may hop as small polarons, which are left out.", "The remaining notes are on the crystal's structure and ground state.", "In our tests on five chlorides and bromides, the gap in r²SCAN with a U was up to 1.5 eV too narrow.", "r²SCAN+U+rVV10 can choose the wrong magnetic order, or give one to a crystal that really has none.", "A U can give moments to a compound with one d electron that really has none, as it does the metal SrVO₃, and VO₂, whose ions really pair."], "caution": "Some of these results are doubtful; see the notes after them.", "values": {"electron_mass_mₑ": 9.3, "electron_masses_by_direction_mₑ": {"along a": 4.6, "along b": 18, "along c": 19}, "electron_density_of_states_mass_mₑ": 16, "effective_density_of_conduction_states_at_300_K_per_cm3": 1.5e+21, "distance_to_the_next_conduction_band_of_its_spin_eV": 0.0, "hole_mass_mₑ": 3.1, "hole_masses_by_direction_mₑ": {"along a": 1.2, "along b": 13, "along c": 23}, "hole_density_of_states_mass_mₑ": 6.6, "effective_density_of_valence_states_at_300_K_per_cm3": 4.2e+20, "distance_to_the_next_valence_band_of_its_spin_eV": 0.0}, "structure": {"cell": {"a": 6.103, "b": 12.195, "c": 6.502}, "sites": [["Ti", "4c", 0.2564, 0, 0], ["I", "4d", 0, 0.1618, 0.1852], ["Cl", "2a", 0, 0, 0.7127], ["Cl", "2b", 0.5, 0, 0.2942], ["Cl", "4e", 0.5, 0.1355, 0.8428]], "relaxed_in": "r²SCAN+U+rVV10 (U = 1.4 eV on Ti)", "starting_structure": "a calculated one from the Open Quantum Materials Database"}, "ground_state": {"method": "r²SCAN+U+rVV10", "program": "dft", "energy_above_hull_meV_per_atom": 45, "magnetic_order": "antiferromagnetic"}, "notes_on_the_results": {"notes": ["Two bands of one spin meet at the conduction bottom, to within 5 meV.", "The magnetic cell is twice as large as the crystal's primitive cell. That folds the bands, so the next band can be the same one, brought from another wavevector."], "on_the_method": {"known_error": "We have no test on magnets or on bands as narrow as its electrons' and holes', whose masses depend strongly on the functional and the U, and whose real carriers often hop as small polarons."}}, "run_times": {"this_property": ["r²SCAN+U+rVV10 single point with band energies, 5 runs (16 atoms, 72 k-points, spin-polarised): from 26 s (bands at 30 k-points) to 3.7 min (bands at 320 k-points) on 16 vCPUs (Intel Xeon), summing to 11 min.", "BoltzTraP2, band interpolation and Boltzmann transport (16 atoms, 14 bands, 423 irreducible k-points): 4 s on 4 vCPUs (AMD EPYC).", "Together these used 3.0 vCPU-hours."]}}